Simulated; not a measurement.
{"formula": "ZnIn2TeSe3", "space_group": "P1", "property": "second-order optical susceptibility", "method": {"name": "r²SCAN perturbation theory to third order, for the electrons at low frequency with the ions held, on the structure from r²SCAN+rVV10", "program": "The DFT code, with our own scripts for the figures over directions", "known_error": "In our tests on CdTe, ZnGeP₂, GaAs and ZnO, whose gaps in r²SCAN are under 1.5 eV, the largest entries were 1.2, 1.2, 1.35 and 3.2 times those measured with infrared light (ZnO's by Zu et al., arXiv:2304.14532), and a smaller entry was far rougher."}, "notes": ["The response has local fields but no excitons, and keeps r²SCAN's own gap, which is about 1.3 eV on its k-mesh, though a mesh can miss the band edges.", "d is half of χ⁽²⁾, in Voigt's notation with x along a, y along b and z normal to both. Symmetry, and Kleinman's at low frequency, gives the entries that aren't listed, and all change sign in the inverted crystal.", "A powder's d is Kurtz and Perry's root mean square over orientations, which ignores phase matching. The largest d is a size, without its sign.", "The values leave out spin–orbit coupling.", "The remaining notes are on the crystal's structure and ground state.", "The gap in r²SCAN+rVV10 is typically 20 to 30% too narrow, by our tests."], "structure": {"cell": {"a": 5.817, "b": 5.836, "c": 7.105, "alpha": 113.3, "beta": 113.18, "gamma": 90.82}, "sites": [["Zn", "1a", 0, 0, 0], ["In", "1a", 0.2588, 0.7745, 0.5139], ["In", "1a", 0.4881, 0.5154, 0.0026], ["Te", "1a", 0.8619, 0.3536, 0.2822], ["Se", "1a", 0.0892, 0.1414, 0.7466], ["Se", "1a", 0.385, 0.9214, 0.26], ["Se", "1a", 0.6464, 0.6243, 0.7455]], "relaxed_in": "r²SCAN+rVV10", "starting_structure": "a calculated one from the Open Quantum Materials Database"}, "values": {"powder_d_pm_per_V": 45.6, "largest_d_with_pump_and_harmonic_polarised_alike_pm_per_V": 74.3, "light_polarised_for_that_d": "at θ = 55° from z and φ = −137° from x", "d_pm_per_V": {"d14": -52.5, "d31": -8.08, "d32": -7.79, "d16": 6.5, "d13": 5.6, "d22": -4.67, "d33": -4.4, "d23": -4.15, "d11": -1.82, "d12": 0.3}, "refractive_indices_for_light_polarised": {"at θ = 87° from z and φ = 135° from x": 2.69, "at θ = 29° from z and φ = 40° from x": 2.696, "at θ = 61° from z and φ = −134° from x": 2.77}, "miller_ratio_pm_per_V": 0.174}, "ground_state": {"method": "r²SCAN+rVV10", "program": "dft", "energy_above_hull_meV_per_atom": 9, "magnetic_order": "none"}, "notes_on_the_results": {"notes": ["Miller's ratio is the powder's d over the cube of the mean linear susceptibility. The run bounds its own numerical error at 0.01 pm/V in an entry of d."]}, "run_times": {"this_property": ["r²SCAN DFPT Raman tensors and χ⁽²⁾ with their ground state (7 atoms, 4×4×4 k-mesh, 648-point k-mesh for the density and further k-points of its own for the field's response): 17 min on 16 vCPUs (AMD EPYC)."]}}